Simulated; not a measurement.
{"formula": "Ti4Pd5Cu", "space_group": "P4/mmm", "property": "relaxed structure and formation energy", "method": {"name": "r²SCAN", "program": "dft", "known_error": "On alloys and other crystals with few anions or none in our tests, it missed measured formation enthalpies by 0.05 eV per atom and volumes by 1.5% on average. Its competing phases and elements may have used any of our builds. Put on one zero, their energies agreed within 0.13 meV per atom in nine of ten, but about one magnetic run in fifty ended in another state."}, "notes": ["A learned potential took the relaxation's first steps, and DFT finished it. No distortion of lower symmetry was looked for, except any that an order of spins or orbitals brings, so the crystal may be unstable against one.", "The hull is built from a list of measured and predicted phases of these elements, in the same method. Most of those were relaxed by a learned potential and then loosely by DFT, which in a few left the potential's cell as it was.", "In our tests the cohesive energies of 22 transition metals missed by 0.4 eV per atom on average, and a compound carries its elements' errors in proportion.", "The states at the Fermi level are averaged over about 0.1 eV.", "A label such as Ti1 counts that element's sites, in the structure's order.", "The formation energy is relative to ω-Ti (lower in r²SCAN than its usual form), fcc Pd (ferromagnetic in r²SCAN, unlike the real metal; the moments lower that metal by about 10 meV per Pd atom) and fcc Cu.", "Our list of phases has no other structure of this formula, so none was compared.", "r²SCAN can give a metal moments that are too large, or that the real one lacks, and can choose the wrong order."], "structure": {"cell": {"a": 3.302, "c": 13.949}, "sites": [["Ti", "2g", 0, 0, 0.1036], ["Ti", "2g", 0, 0, 0.308], ["Pd", "1c", 0.5, 0.5, 0], ["Pd", "2h", 0.5, 0.5, 0.2019], ["Pd", "2h", 0.5, 0.5, 0.4033], ["Cu", "1b", 0, 0, 0.5]], "relaxed_in": "r²SCAN", "before_relaxation": {"source": "a calculated one from the Alexandria database", "space_group": "P4/mmm", "cell": {"a": 3.321, "c": 14.083}, "sites": [["Ti", "2g", 0, 0, 0.0998], ["Ti", "2g", 0, 0, 0.3076], ["Pd", "1c", 0.5, 0.5, 0], ["Pd", "2h", 0.5, 0.5, 0.2026], ["Pd", "2h", 0.5, 0.5, 0.4027], ["Cu", "1b", 0, 0, 0.5]]}}, "values": {"formation_energy_eV_per_atom": -0.478, "energy_above_hull_meV_per_atom": 83, "cohesive_energy_eV_per_atom": 4.79, "band_gap_eV": 0.0, "states_at_fermi_level_per_eV_per_atom": 0.58, "unenhanced_sommerfeld_coefficient_mJ_per_K2_per_mol_of_atoms": 1.37, "density_g_per_cm3": 8.59, "volume_Å3_per_atom": 15.21, "magnetic_order": "antiferromagnetic", "kind_of_order_is_decided_in_this_method": true, "net_moment_μB_per_formula_unit": 0.0, "dimensions_of_bonding": 3, "is_polar": false, "nearest_neighbours_Å": {"Ti–Cu": 2.68, "Ti–Pd": 2.69}, "neighbours": {"Ti1": "8 Pd (4 at 2.71 and 4 at 2.75 Å) and 6 Ti (1 at 2.85, 1 at 2.89 and 4 at 3.30 Å)", "Ti2": "1 Cu at 2.68 Å, 8 Pd (4 at 2.69 and 4 at 2.76 Å) and 5 Ti (1 at 2.85 and 4 at 3.30 Å)", "Pd1": "8 Ti at 2.75 Å and 2 Pd at 2.82 Å", "Pd2": "8 Ti (4 at 2.71 and 4 at 2.76 Å) and 2 Pd at 2.81 and 2.82 Å", "Pd3": "4 Ti at 2.69 Å, 4 Cu at 2.70 Å and 2 Pd at 2.70 and 2.81 Å", "Cu": "2 Ti at 2.68 Å and 8 Pd at 2.70 Å"}, "shortest_distances_of_other_pairs_Å": {"Cu–Cu": 3.3}, "lowest_mixture_of_other_formulas": [{"formula": "Ti2Pd3Cu", "space_group": "P4mm", "share_of_atoms": 0.6, "formation_energy_eV_per_atom": -0.566, "structure_is_by_analogy": true}, {"formula": "Ti2Pd3", "space_group": "Cmcm", "share_of_atoms": 0.25, "formation_energy_eV_per_atom": -0.616, "structure_is_from": "the Materials Project"}, {"formula": "Ti2Pd", "space_group": "I4/mmm", "share_of_atoms": 0.15, "formation_energy_eV_per_atom": -0.453, "structure_is_from": "the Materials Project"}], "energy_above_that_mixture_meV_per_atom": 83}, "run_times": {"relaxation_and_ground_state": ["The learned potential PET-MAD, first guess at the structure, which DFT may not use (10 atoms): 10 s on 4 vCPUs (AMD EPYC).", "r²SCAN single point, 8 runs (10 atoms): from 11 s (256 k-points, light settings) to 28 s (576 k-points, spin-polarised) on 4 vCPUs (AMD EPYC), summing to 2.6 min.", "r²SCAN single point, 22 runs (20 atoms, spin-polarised): from 9 s (128 k-points, light settings) to 57 s (288 k-points) on 16 vCPUs, summing to 6.9 min.", "r²SCAN relaxation, 3 runs (spin-polarised): from 18 s (10 atoms, 256 k-points, 6 steps) to 33 s (20 atoms, 128 k-points, 6 steps) on 16 vCPUs (AMD EPYC), summing to 79 s.", "r²SCAN single point (10 atoms, 256 k-points, spin-polarised, light settings): 2.7 min on 4 vCPUs (AMD EPYC).", "r²SCAN single point with band energies (20 atoms, 288 k-points, bands at 102 k-points, spin-polarised): 62 s on 16 vCPUs (AMD EPYC).", "Together these used 2.8 vCPU-hours."]}}